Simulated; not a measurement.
{"formula": "CaZrSb2", "space_group": "R3m", "property": "orbital make-up of the electronic states", "method": {"name": "r²SCAN+rVV10, with Löwdin's projections of the states", "program": "our DFT code", "known_error": "In our tests on 61 crystals, our DFT code and VASP agreed within 0.05 eV on a centre and 1 point on a share nine times in ten, but another choice of orbitals often changes a share by 10 to 60% of itself, and typically moves a centre by 0.1 eV, or by 0.3 for an early metal's d and 0.7 for a metal's p."}, "notes": ["Our DFT code projects the states on free atoms' orbitals, made orthogonal by Löwdin's method, and our own script averages over energy, so counts and shares are approximate.", "A shell's centre is the mean energy of the middle 80% of its filled states, over all its element's atoms, and its marks are the means around their 10% and 90% points. Its count includes its share of the bonds, so a formally empty shell has one too.", "Energies are from the Fermi level, and states are counted down to −17 eV. A shell may have gaps between its marks, so its centre is a mean and needn't be a level. Weight in a distant band can pull a mark far out, and the centre too.", "Densities of states are of both spins, and are converged to about 5%, except beside narrow peaks and in dips. Those at the Fermi level are averaged over about 0.1 eV, so beside a steep edge they take in its tail.", "The rest of the states lies in shells that aren't named, such as most elements' outer s, or in no orbital, as between the atoms. Most metals' empty p shells aren't projected on, so their neighbours' counts and shares take in part of that weight.", "The empty d shell of Ca is projected on for the shares, and not for the counts.", "The d shell of Ca is wide enough to take in part of the neighbours' states, so its weight at the Fermi level can be too high.", "These states are calculated without spin–orbit coupling, which would split Sb 5p."], "values": {"filled_shells": {"Zr 4d": {"electrons_per_atom": 2.9, "centre_eV": -2.48, "lower_mark_eV": null, "upper_mark_eV": -0.9}, "Sb 5s": {"electrons_per_atom": 1.7, "centre_eV": -9.3, "lower_mark_eV": -10.0, "upper_mark_eV": -7.5}, "Sb 5p": {"electrons_per_atom": 4.1, "centre_eV": -2.48, "lower_mark_eV": -4.0, "upper_mark_eV": -1.0}}, "states_at_the_fermi_level_per_eV_per_atom": 0.26, "mean_states_per_eV_per_atom_in_ranges_from_the_fermi_level": {"−1.5 to 0 eV": 0.42, "−0.3 to 0 eV": 0.22, "0 to 0.3 eV": 0.3, "0 to 1.5 eV": 0.58}, "shares_at_the_fermi_level_percent": {"Zr 4d": 47, "Sb 5p": 32, "Ca 3d": 15, "Sb 5s": 1, "the rest": 5}, "states_at_the_fermi_level_per_eV_per_atom_of_its_element": {"Ca 3d": 0.15, "Zr 4d": 0.49, "Sb 5s": 0.003, "Sb 5p": 0.17}}, "structure": {"cell": {"a": 4.191, "c": 22.357}, "sites": [["Ca", "3a", 0, 0, 0], ["Zr", "3a", 0, 0, 0.1703], ["Sb", "3a", 0, 0, 0.5767], ["Sb", "3a", 0, 0, 0.7607]], "relaxed_in": "r²SCAN+rVV10", "starting_structure": "a calculated one from the Alexandria database"}, "ground_state": {"method": "r²SCAN+rVV10", "program": "our DFT code", "energy_above_hull_meV_per_atom": 63, "magnetic_order": "none"}, "notes_on_the_results": {"notes": ["Part of Zr 4d lies far down, among the s bands, which pull its lower mark down to −6.5 eV, so that isn't given as a value.", "Within 1.5 eV of the Fermi level the density of states, per eV and atom and averaged over about 0.1 eV, is highest (1.03) at +1.45 eV. Within 1.5 eV of the Fermi level it is lowest (0.19) at −0.30 eV.", "The remaining notes are on the crystal's structure and ground state.", "The crystal lies 63 meV per atom above another structure of this formula, one from Alexandria in space group R-3m."]}, "run_times": {"this_property": ["Our DFT code, r²SCAN+rVV10 single point with density of states, 2 runs (4 atoms, 10×10×10 k-mesh, 18×18×18 k-mesh for the density of states): 36 to 50 s each on 16 vCPUs (Intel Xeon).", "Of these, the runs added for the analysis of the shells (methods run: r²SCAN+rVV10) used 13 vCPU-minutes.", "Of these, the runs added for the analysis of the Fermi level (methods run: r²SCAN+rVV10) used 9.6 vCPU-minutes.", "A calculation may also rest on runs that weren't added for it."]}}